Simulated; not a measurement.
{"formula": "Zn3Al2SeS5", "space_group": "R3", "property": "lattice thermal conductivity", "of": {"temperature_K": 600}, "method": {"name": "the phonons' Boltzmann equation with three-phonon, four-phonon and isotope scattering, and wave-like tunnelling between branches, on forces from r²SCAN", "program": "The DFT code, phono3py 4.13 and FourPhonon 1.3, with our own scripts for the force constants", "known_error": "In our test of r²SCAN near 300 K on 44 crystals that are bonded in three dimensions, it lay typically 13% above single crystals' measured values and 50% above polycrystals', and one in ten was off by a factor of 2."}, "notes": ["Se and S are ordered here on sites with like surroundings, over which a real sample may mix them at random. The conductivity is the ordered model's. Scattering by disorder is left out, so the disordered alloy's may be several times lower, above all where it mixes unlike masses.", "The conductivity is a mean over directions, for the perfect lattice as it is at 0 K, whether or not that survives to this temperature.", "The force constants were fitted to the forces in 128 randomly displaced supercells, with Born charges found by perturbation theory with r²SCAN.", "The strongest bonds set the cubic forces' share, which says little of a loosely held atom.", "The carriers' medians are weighted by the heat that each mode carries, and that of the free path needn't be the product of the other two. These medians follow whichever modes still carry the heat, so more scattering can raise them.", "Branches are counted from the lowest at each wavevector.", "The phonons' mesh has 729 wavevectors, and a listed mode's share of the heat is that of all its equivalent wavevectors together. The modes nearest Γ also stand for the longer waves that the mesh misses, so their shares, and those of the lowest frequencies, depend on the mesh. The four-phonon rates are sampled at random, so the lifetime and share of a mode that is scattered mostly that way can be far off.", "Tunnelling between branches is in the conductivity, and is left out of the shares of the heat and of the medians.", "An element's sites are numbered in the order in which the structure lists them.", "Wavevectors q are in the reciprocal axes of the conventional cell.", "The remaining notes are on the crystal's structure and ground state.", "The gap in r²SCAN is typically 20 to 30% too narrow, by our tests."], "structure": {"cell": {"a": 6.637, "c": 18.379}, "sites": [["Zn", "9b", 0.0062, 0.3238, 0], ["Al", "3a", 0, 0, 0.165], ["Al", "3a", 0, 0, 0.5028], ["Se", "3a", 0, 0, 0.9435], ["S", "3a", 0, 0, 0.2894], ["S", "3a", 0, 0, 0.6277], ["S", "9b", 0.0244, 0.336, 0.1271]], "relaxed_in": "r²SCAN", "starting_structure": "a calculated one, made by putting other elements into a structure from the Materials Project or the Crystallography Open Database and relaxing it with the learned potential PET-OMat"}, "values": {"conductivity_W_per_m_K": 4.4, "conductivity_by_axis_W_per_m_K": {"a": 4.5, "b": 4.5, "c": 4.1}, "isotopically_pure_conductivity_W_per_m_K": 4.4, "conductivity_in_100_nm_grains_W_per_m_K": 2.4, "conductivity_by_axis_within_one_100_nm_grain_W_per_m_K": {"a": 2.5, "b": 2.5, "c": 2.2}, "frequency_below_which_heat_is_carried_in_100_nm_grains_cm-1": {"50%": 52, "90%": 119}, "percent_of_heat_by_the_lowest_three_branches_in_100_nm_grains": 82, "lattice_thermal_diffusivity_mm2_per_s": 2.3, "isochoric_heat_capacity_MJ_per_m3_K": 1.89, "heat_carriers": {"median_free_path_nm": 91, "median_speed_km_per_s": 2.7, "median_lifetime_ps": 30, "percent_of_heat_capacity_that_carries_half_the_heat": 0.46}, "frequency_below_which_heat_is_carried_cm-1": {"50%": 40, "90%": 77}, "percent_of_heat_by_frequency_cm-1": {"0 to 20": 16, "20 to 40": 33, "40 to 60": 29, "60 to 80": 12, "80 to 100": 1, "100 to 120": 3, "120 to 140": 2, "over 140": 4}, "percent_of_heat_by_branch": {"1": 34, "2": 33, "3": 23, "4": 1, "5": 0, "6": 0, "7 to 33": 8}, "modes_that_carry_the_most_heat": [{"branch": 3, "at": "q = (1/9, 0, 0)", "equivalent_wavevectors": 6, "frequency_cm-1": 31, "speed_km_per_s": 4.8, "lifetime_ps": 53, "percent_of_heat": 7.5}, {"branch": 1, "at": "q = (1/9, 0, 0)", "equivalent_wavevectors": 6, "frequency_cm-1": 18, "speed_km_per_s": 2.7, "lifetime_ps": 130, "percent_of_heat": 6.1}, {"branch": 2, "at": "q = (1/9, 0, 0)", "equivalent_wavevectors": 6, "frequency_cm-1": 19, "speed_km_per_s": 2.8, "lifetime_ps": 110, "percent_of_heat": 5.3}, {"branch": 1, "at": "q = (0, 1/9, 1/3)", "equivalent_wavevectors": 6, "frequency_cm-1": 24, "speed_km_per_s": 2.7, "lifetime_ps": 74, "percent_of_heat": 3.0}, {"branch": 3, "at": "q = (0, 1/9, 1/3)", "equivalent_wavevectors": 6, "frequency_cm-1": 45, "speed_km_per_s": 4.7, "lifetime_ps": 23, "percent_of_heat": 2.8}, {"branch": 3, "at": "q = (1/9, 0, 1/3)", "equivalent_wavevectors": 6, "frequency_cm-1": 45, "speed_km_per_s": 4.7, "lifetime_ps": 23, "percent_of_heat": 2.8}, {"branch": 1, "at": "q = (1/9, 0, 1/3)", "equivalent_wavevectors": 6, "frequency_cm-1": 24, "speed_km_per_s": 2.7, "lifetime_ps": 66, "percent_of_heat": 2.6}, {"branch": 1, "at": "q = (0, 0, 1/3)", "equivalent_wavevectors": 2, "frequency_cm-1": 16, "speed_km_per_s": 2.7, "lifetime_ps": 140, "percent_of_heat": 2.3}], "heat_capacity_weighted_anharmonic_linewidth_percent_of_frequency": 3.0, "cubic_forces_at_classical_thermal_displacements_percent_of_harmonic": 27, "four_phonon_percent_of_heat_carrying_phonons_scattering": 17, "tunnelling_percent_of_conductivity": 5}, "ground_state": {"method": "r²SCAN", "program": "dft", "energy_above_hull_meV_per_atom": 28, "magnetic_order": "none"}, "notes_on_the_results": {"notes": ["The conductivity would be 20% higher without four-phonon scattering, and 1% lower in the relaxation-time approximation.", "Our own correction for the longest sound waves, which phono3py's mesh samples poorly, gives 17% of the conductivity.", "The grains' walls are taken to scatter every phonon. The conductivity in grains includes 0.21 W/(m K) of tunnelling, which was calculated again with the walls' scattering added to the modes' widths. The values by axis within one grain include tunnelling.", "Tunnelling isn't calculated again for the mean values without four-phonon scattering and with one isotope of each element, but is held at 0.21 W/(m K).", "By the fitted force constants, the lowest optical mode at Γ is 80 cm⁻¹, with 43% of its kinetic energy on Zn, 28% on S (27% on S3), 16% on Se and 13% on Al; and the lowest mode of the waves that double the cell, at q = (0, 0, 3/2), is 53 cm⁻¹, moving the atoms mostly perpendicular to c, with 59% of its kinetic energy on Zn, 26% on Se and 15% on S. A mode can be low because its atoms are heavy, so these shares needn't show which atom is held most loosely.", "A separate calculation of its harmonic spectrum, by frozen waves, found no imaginary mode at its own wavevectors."]}, "run_times": {"this_property": ["Drawing of randomly displaced supercells: 2 s on 4 vCPUs (AMD EPYC).", "r²SCAN single point, 106 runs: from 7 s (55 atoms, 6 k-points) to 16 s (33 atoms, 32 k-points) on 16 vCPUs (AMD EPYC), summing to 19 min.", "r²SCAN single point, 26 runs (33 atoms): from 18 s (9 k-points) to 27 s (12 k-points) on 4 vCPUs (AMD EPYC), summing to 10 min.", "r²SCAN DFPT permittivity and Born charges with their ground state (11 atoms, 4×4×4 k-mesh, further k-points of its own for the field's response): 30 s on 16 vCPUs (AMD EPYC).", "phono3py and FourPhonon, phonon Boltzmann transport with three-phonon scattering and randomly sampled four-phonon processes, after a fit of force constants to given forces (11 atoms, 729 three-phonon q-points): 5.5 min on 16 vCPUs (AMD EPYC).", "Together these used 7.4 vCPU-hours."]}}